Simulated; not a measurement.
{"formula": "SiTeS", "space_group": "P2_1/c", "property": "spin–orbit splittings at the band edges", "method": {"name": "r²SCAN with spin–orbit coupling", "program": "dft", "known_error": "In our tests on 11 semiconductors with no atom heavier than tellurium, r²SCAN's split-off energies were typically 5% under the measured ones (in Carrier and Wei, arXiv:cond-mat/0403409), while its gaps are usually too narrow, and its spin splittings have had only one test against measurement (Sakano et al., arXiv:1205.3005)."}, "notes": ["The bands, and so the gap, were made self-consistent with spin–orbit coupling, with no atom moved.", "The crystal has an inversion, which with time reversal keeps every level twofold, so no band's spins are split.", "Coordinates of k are in the reciprocal axes of the conventional cell.", "The remaining notes are on the crystal's structure and ground state.", "The gap in r²SCAN+rVV10 is typically 20 to 30% too narrow, by our tests."], "caution": "The crystal's structure or ground state is in some doubt; see the notes after the results.", "structure": {"cell": {"a": 7.453, "b": 7.689, "c": 6.668, "beta": 113.81}, "sites": [["Si", "4e", 0.1302, 0.1245, 0.1345], ["Te", "4e", 0.2852, 0.1142, 0.5475], ["S", "4e", 0.1845, 0.6217, 0.5176]], "relaxed_in": "r²SCAN+rVV10", "starting_structure": "a calculated one, made by putting other elements into a structure from the Materials Project or the Crystallography Open Database and relaxing it with the learned potential PET-OMat"}, "values": {"r²SCAN_gap_without_the_coupling_eV": 2.17, "r²SCAN_gap_with_the_coupling_eV": 2.14, "valence_top_at": "near k = (0.09, 0.28, −0.19)", "conduction_bottom_at": "near k = (0.29, 0, −0.54)", "valence_spin_splitting_meV": 0, "valence_spin_splitting_coefficient_α_eV_Å": 0, "conduction_spin_splitting_meV": 0, "conduction_spin_splitting_coefficient_α_eV_Å": 0}, "ground_state": {"method": "r²SCAN+rVV10", "program": "dft", "energy_above_hull_meV_per_atom": 28, "magnetic_order": "none"}, "notes_on_the_results": {"notes": ["Without the coupling, neither edge is a threefold level that lies clear of the other bands, so no split-off energy is given.", "The remaining notes are on the crystal's structure and ground state.", "The crystal's relaxation moved far from the starting structure."]}, "run_times": {"this_property": ["r²SCAN single point, 2 runs (12 atoms): 8 s (36 k-points) and 20 s (120 k-points) on 4 vCPUs (AMD EPYC).", "r²SCAN single point with band energies, 2 runs (12 atoms, 36 k-points): 5 s (bands at 51 k-points) and 12 s (bands at 76 k-points) on 16 vCPUs.", "r²SCAN single point with band energies, 4 runs (12 atoms, 36 k-points): from 11 s (bands at 15 k-points) to 17 s (bands at 41 k-points) on 4 vCPUs (AMD EPYC), summing to 51 s.", "r²SCAN+SOC single point with band energies (12 atoms, 36 k-points, with a search for the band edges): 11 min on 16 vCPUs (AMD EPYC).", "Together these used 3.0 vCPU-hours."]}}